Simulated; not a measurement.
{"title": "ClF breaking the Si–Si back bond of (*Si)₂(*SiF)SiF, on Si(100)-(2×1), with one F on each dimer atom", "sort": "cleavage of a back bond", "process": "chemical etching, by neutral molecules or atoms in a vacuum, with no ions, light or solvent", "equation": "(*Si)₂(*SiF)SiF + ClF(g) → (*Si)(*SiF)SiF₂ + *SiCl", "notation": "A star marks an atom that is bound to the rest of the solid, a dot a dangling bond, and (g) one molecule or atom in the gas.", "surface": "Si(100)-(2×1), with one F on each dimer atom.", "molecules": ["ClF, chlorine monofluoride"], "series": [{"series": "A molecule breaks one of a surface atom's bonds (the proton's relay: none; the surface: Si(100)-(2×1), with one F on each dimer atom; the site: 1; the bond: to *Si (a back bond); the atom's end groups: F; the atom's bonds to the solid: 3)", "what_changes": "the etchant", "here": "ClF"}, {"series": "A molecule breaks one of a surface atom's bonds (the etchant: ClF; the proton's relay: none; the surface: Si(100)-(2×1), with one F on each dimer atom; the site: 1; the atom's end groups: F; the atom's bonds to the solid: 3; the kind of bond: one to the solid)", "what_changes": "the bond", "here": "to *Si (a back bond)"}, {"series": "A molecule breaks one of a surface atom's bonds (the etchant: ClF; the proton's relay: none; the atom's end groups: F; the atom's bonds to the solid: 3; the kind of bond: one to the solid)", "what_changes": "the surface and its site, and where an atom has unlike bonds the one that breaks", "here": "Si(100)-(2×1), with one F on each dimer atom; site 1; (*Si)₂(*SiF)SiF; bond to *Si (a back bond)"}], "method": {"slab": "The slab was cut from the bulk crystal, with 7 atomic layers and an H-capped back. The lowest 2 layers and their H are held. For this record DFT relaxed all but the 32 held atoms of the slab's 80 (Si₅₆H₁₆F₈), in a periodic cell of 10.87 by 10.87 Å at 90° (1.18 nm²) that is 25 Å high. The cell's sides and the held atoms' places were set beforehand, with our DFT code, another plane-wave PAW code.", "dft": "Plane-wave PAW DFT in VASP 6.6.1, with a cutoff of 500 eV, a 2×2 mesh of k-points shifted from Γ by 0.5 and 0.5 of a step, Gaussian smearing of 0.01 eV and a dipole correction. Each gas is one molecule in a box, at the same cutoff. The PAW datasets are VASP's Cl_h, F_GW_new, H_GW and Si, whose projectors are applied in real space on slabs. Structures were converged on r²SCAN+rVV10's own forces, to 0.03 eV/Å unless a doubt says otherwise, by our optimiser, in which a learned potential only chooses the next point. Each energy is then a single point from a fresh start, with its total moment held at a whole number. Where a closed shell on a slab had orbitals that polarise easily, or a narrow gap, a start with opposed moments was tried too, and a triplet if that won, if the gap was narrow or, in r²SCAN+rVV10, if one atom had filled and empty levels close together. A molecule with a small gap was tried at other total moments. Other methods began from r²SCAN+rVV10's moments, and on a slab kept an open shell's total. The lowest state is given, and that search can miss a lower one. The values in HSE06-D3(BJ), rev-vdW-DF2 and RPBE are such single points on r²SCAN+rVV10's structures, and not those methods' own minima or saddles. RPBE has no dispersion term, so can put a state that dispersion binds, as it does a large adsorbed molecule, far too high. Short launches in RPBE start each run, seed its spins, and print the charges of r²SCAN+rVV10's orbitals, which they then hold still. Their energies and forces, of which VASP can warn, aren't used. HSE06's exact exchange is on VASP's coarser grid (PRECFOCK = Fast), which by an estimate puts about 1% of such cases off by 0.02 to 0.05 eV, or over 10% of a small value.", "search": "Paths were searched with the potential PET-MAD (PET-MAD-S 1.6, learned from r²SCAN without spin), with D3(BJ) added. From 2 choices of reacting atoms it relaxed 112 poses with the bonds half made, tried to climb from 17 of them to saddles, and drove the bonds from 26 other starts, and found 5 paths, repeats included. One of the lowest paths was then tried in DFT. Each saddle has a negative curvature in DFT, and was followed down on both sides. A lower path, or another reaction altogether, may exist. Any barrier between the gas and the path's start wasn't searched for in DFT. Beside those counts, a second search from 40 new starts, with another learned potential, offered DFT no further path. Paths that begin after some other reaction were refused. That was so for 6 of the first search's tries, so another reaction may come first. The lowest product was also sought by a second search, from new starts.", "clusters": "A value “on a cluster” is the slab's in HSE06-D3(BJ), plus the named method's less HSE06-D3(BJ)'s on H15ClF2Si9, which is cut from each structure around the reacting atoms, with H on its 15 cut bonds. A gas is its own cluster. Those runs are PySCF's, all-electron and scalar-relativistic (X2C), with density fitting and no counterpoise correction. The functionals are in x2c-TZVPPall with added diffuse functions, and the VV10 and rVV10 terms are evaluated on densities that were converged without them. Whatever the cluster leaves out, such as most of a molecule's binding by dispersion, stays the hybrid's. As a test of the cut, the change from r²SCAN+rVV10 to HSE06-D3(BJ) in the barrier differs by 0.00 eV between cluster and slab, or 1% of that value. In six steps of deposition, ωB97M-V's values on a cluster lay a mean 0.07 eV (6%) from its values on the whole slab in our DFT code, mostly binding more, and 0.19 eV (25%) for one adsorption.", "zero_point_terms": "They are harmonic, from the vibrations of 10 atoms at and around the reacting bonds, with all the others held. DFT's are from central differences of 0.03 Å, which soften the turning of an X–H, so that a free H₂'s or HF's reads up to about 200i cm⁻¹. "}, "known_errors": ["Where 17 saddles from the same search were set against experiments, mostly for small molecules on silicon and metals, r²SCAN+rVV10's energy from the gas was off by 0.38 eV on average (70% of their mean size), and too low in 16. Against seven measured activation energies of eliminations from silanes, halodisilanes and germanes in the gas, r²SCAN+rVV10 with zero-point terms was off by 0.18 eV on average (8%), and missed our mark on the changes between like reactions (0.28 eV off, or about 100% of their mean size). On those molecules ωB97M-V (7%) and CCSD(T) (5%) met our marks. The highest step of one atom's removal didn't predict the measured activation energies of eight whole etches of Si and SiO₂, and missed our mark. Three of those, all by halogens or their atoms, had a stage for which no path to a stable product was found, and the other five were off by 0.8 eV on average (about 80%). These checks, and any counts of repeated searches, are from calculations in our DFT code, another code. The quickest 26 of 28 steps that were searched afresh in both codes had the same sort of outcome, though in one a search found only a part of the path. Their r²SCAN+rVV10 barriers and other energies differed by a mean 0.018 eV (under 2%), and by at most 0.05 eV but for two reaction energies (0.13 and 0.28 eV), whose searches probably found different products. The other 2 weren't compared.", "In a random 44 steps with a whole barrier, a harder search from another seed moved that by a mean 0.04 eV (3%), and lowered no highest saddle by over 0.05 eV, but in two it found only a barrier 0.3 or 0.5 eV (5 or 48%) higher. Of eight with a partial or stray path, it lowered one by 1.05 eV (75% of those barriers' mean). Of 11 with no barrier, it gave a saddle in one. ", "Energies are electronic ones, extrapolated to no smearing, with no zero-point, thermal or entropy terms and no spin–orbit coupling. They hold for this slab and coverage, and the slab's size wasn't varied for this case."], "doubts": ["In this step both of the molecule's halves form new bonds. A step in which one atom is taken and the rest escapes as a radical wasn't searched, and may be easier."], "reacting_bonds": {"mechanism_searched": "The reacting Si atom gains F, and the Si atom from which it parts gains Cl.", "site_and_mechanism": "directly", "bonds_to_form": ["Si49–F81", "Si41–Cl82"], "bonds_to_break": ["F81–Cl82", "Si49–Si41"]}, "outcome": "One saddle was found on the path.", "values": [{"quantity": "barrier", "definition": "The energy of the saddle less that of the path's start.", "eV": {"r²SCAN+rVV10": 0.39, "HSE06-D3(BJ)": 0.7, "rev-vdW-DF2": 0.24, "RPBE": 0.47, "ωB97M-V on a cluster": 0.98}, "agreement": "The slab's 3 methods with dispersion span 0.46 eV, or 118% of r²SCAN+rVV10's value.", "zero_point_term_to_add_eV": {"r²SCAN+rVV10": -0.04}}, {"quantity": "saddle's energy from the gas", "definition": "The energy of the saddle less that of the reactants apart. It's negative where the saddle lies below the gas's level.", "eV": {"r²SCAN+rVV10": 0.07, "HSE06-D3(BJ)": 0.47, "rev-vdW-DF2": -0.02, "RPBE": 0.65, "ωB97M-V on a cluster": 0.73}, "agreement": "The slab's 3 methods with dispersion lie on both sides of zero, and span 0.49 eV. RPBE, without dispersion, has the same sign as r²SCAN+rVV10.", "zero_point_term_to_add_eV": {"r²SCAN+rVV10": -0.01}}, {"quantity": "reverse barrier", "definition": "The energy of the saddle less that of the path's end.", "eV": {"r²SCAN+rVV10": 4.13, "HSE06-D3(BJ)": 4.25, "rev-vdW-DF2": 3.71, "RPBE": 3.52, "ωB97M-V on a cluster": 4.71}, "agreement": "The slab's 3 methods with dispersion span 0.54 eV, or 13% of r²SCAN+rVV10's value.", "zero_point_term_to_add_eV": {"r²SCAN+rVV10": -0.08}}, {"quantity": "largest rise", "definition": "Each method's own largest rise from one state to a later one, between the reactants and the products, among the states that it calculated. In r²SCAN+rVV10 it's from the path's start to the saddle.", "eV": {"r²SCAN+rVV10": 0.39, "HSE06-D3(BJ)": 0.7, "rev-vdW-DF2": 0.24, "RPBE": 0.65, "ωB97M-V on a cluster": 0.98}, "agreement": "The slab's 3 methods with dispersion span 0.46 eV, or 118% of r²SCAN+rVV10's value.", "zero_point_term_to_add_eV": {"r²SCAN+rVV10": -0.04}}, {"quantity": "adsorption energy", "definition": "The energy of the path's start less that of the reactants apart. It's negative where the gas binds, before it reacts. Only places near the reacting sites were searched.", "eV": {"r²SCAN+rVV10": -0.32, "HSE06-D3(BJ)": -0.23, "rev-vdW-DF2": -0.26, "RPBE": 0.18, "ωB97M-V on a cluster": -0.25}, "agreement": "The slab's 3 methods with dispersion agree on the sign, and span 0.09 eV, or 28% of r²SCAN+rVV10's value. RPBE, without dispersion, has the opposite sign to r²SCAN+rVV10.", "zero_point_term_to_add_eV": {"r²SCAN+rVV10": 0.03}}, {"quantity": "reaction energy", "definition": "The energy of the path's end less that of the reactants apart. It's negative where the step releases energy. The product is the minimum in which this path ends, and may not be the lowest.", "eV": {"r²SCAN+rVV10": -4.05, "HSE06-D3(BJ)": -3.78, "rev-vdW-DF2": -3.73, "RPBE": -2.87, "ωB97M-V on a cluster": -3.98}, "agreement": "The slab's 3 methods with dispersion agree on the sign, and span 0.32 eV, or 8% of r²SCAN+rVV10's value. RPBE, without dispersion, has the same sign as r²SCAN+rVV10.", "zero_point_term_to_add_eV": {"r²SCAN+rVV10": 0.06}}], "rate_constants": {"about": "log₁₀ of rates in s⁻¹ over one saddle at one site, by harmonic transition-state theory. Each takes its method's energies, and r²SCAN+rVV10's quantum vibrations of the atoms that the zero-point terms cover, with those under 50 cm⁻¹ raised to that. The spread is that of the methods with dispersion. It isn't the whole error, since tunnelling, other paths, anharmonic motion and the other atoms' entropy are left out. None is given where a barrier is too low for the theory, or from a molecule that the method binds by under 3kT. They haven't been checked against measurements, and aren't rates of growth or etching.", "tables": [{"of": "From the gas over the saddle. It's for a free site and an ideal gas at 1 Torr, and holds while adsorbed molecules mostly desorb again. None is given where they would mostly fill the site.", "rates": [{"celsius": 25, "log10_per_second": {"r²SCAN+rVV10": 1.1, "HSE06-D3(BJ)": -5.6, "rev-vdW-DF2": 2.7, "RPBE": -8.6, "ωB97M-V on a cluster": -10.0}, "spread_in_decades": 12.7}, {"celsius": 250, "log10_per_second": {"r²SCAN+rVV10": 1.9, "HSE06-D3(BJ)": -2.0, "rev-vdW-DF2": 2.8, "RPBE": -3.7, "ωB97M-V on a cluster": -4.5}, "spread_in_decades": 7.3}, {"celsius": 600, "log10_per_second": {"r²SCAN+rVV10": 2.4, "HSE06-D3(BJ)": 0.1, "rev-vdW-DF2": 3.0, "RPBE": -0.9, "ωB97M-V on a cluster": -1.4}, "spread_in_decades": 4.4}]}, {"of": "From the path's start over the saddle. The molecule can desorb instead, so this doesn't rank gases by how readily they react.", "rates": [{"celsius": 25, "log10_per_second": {"r²SCAN+rVV10": 6.4, "HSE06-D3(BJ)": 1.2, "rev-vdW-DF2": 8.9, "RPBE": null, "ωB97M-V on a cluster": -3.5}, "spread_in_decades": 12.4}, {"celsius": 250, "log10_per_second": {"r²SCAN+rVV10": 9.1, "HSE06-D3(BJ)": 6.2, "rev-vdW-DF2": 10.6, "RPBE": null, "ωB97M-V on a cluster": 3.5}, "spread_in_decades": 7.1}, {"celsius": 600, "log10_per_second": {"r²SCAN+rVV10": 10.6, "HSE06-D3(BJ)": null, "rev-vdW-DF2": 11.5, "RPBE": null, "ωB97M-V on a cluster": null}}]}, {"of": "Backwards from the path's end over the saddle.", "rates": [{"celsius": 25, "log10_per_second": {"r²SCAN+rVV10": -55.3, "HSE06-D3(BJ)": -57.3, "rev-vdW-DF2": -48.2, "RPBE": -44.9, "ωB97M-V on a cluster": -65.1}, "spread_in_decades": 16.9}, {"celsius": 250, "log10_per_second": {"r²SCAN+rVV10": -25.5, "HSE06-D3(BJ)": -26.7, "rev-vdW-DF2": -21.5, "RPBE": -19.6, "ωB97M-V on a cluster": -31.1}, "spread_in_decades": 9.6}, {"celsius": 600, "log10_per_second": {"r²SCAN+rVV10": -9.6, "HSE06-D3(BJ)": -10.3, "rev-vdW-DF2": -7.2, "RPBE": -6.1, "ωB97M-V on a cluster": -13.0}, "spread_in_decades": 5.8}]}]}, "notes": ["A separate search over sites and conformers found no product of this equation alone that lies more than 0.05 eV below this path's."], "states": {"about": "All of these are r²SCAN+rVV10's, unless a key names another method. An atom's number is its place in the cell, and a bonded neighbour is any atom within about 1.3 times the sum of the covalent radii, which at a saddle can be a mere contact. Energies count from the surface before the step, with any arriving gas far away. An imaginary wavenumber is from DFT's curvature along a direction that the optimiser's model gave, so its size is roughly a lower limit. A slab's gap and edges are those of the whole thin slab at its k-points, surface states and underside included, so they aren't the material's own. Those points omit Γ, so they can overstate even the slab's gap, and serve only to compare states. Where a molecule has no bound empty level, its LUMO is a state of its box. The dipole is the whole cell's, and is positive where its positive end is on top. Bader's charges are left out where their basins were doubtful, and on a slab with covalent bonds between like atoms, where their signs can mislead. Hirshfeld's are on another scale, and are usually several times smaller. ", "in_order": [{"state": "the surface before the step", "is": "a minimum", "lengths_Å": {"Si49–Si41": 2.35}, "bonded_neighbours_Å": {"Si41": "Si50 2.35, Si49 2.35, Si37 2.36, Si34 2.37", "Si49": "F73 1.60, Si41 2.35, Si48 2.35, Si52 2.42"}, "hirshfeld_charges_e": {"Si41": -0.01, "Si49": 0.19}, "gap_eV": {"r²SCAN+rVV10": 1.43, "HSE06-D3(BJ)": 1.88}, "band_edges_from_the_vacuum_eV": {"r²SCAN+rVV10": {"highest_filled": -6.77, "lowest_empty": -5.34}, "HSE06-D3(BJ)": {"highest_filled": -7.12, "lowest_empty": -5.24}}, "dipole_e_Å": -1.02}, {"state": "the arriving gas", "is": "a molecule of ClF", "lengths_Å": {"F81–Cl82": 1.63}, "bonded_neighbours_Å": {"F81": "Cl82 1.63", "Cl82": "F81 1.63"}, "hirshfeld_charges_e": {"F81": -0.09, "Cl82": 0.09}, "homo_lumo_gap_eV": {"r²SCAN+rVV10": 3.91, "HSE06-D3(BJ)": 5.49}}, {"state": "the path's start", "is": "a minimum", "energy_eV": -0.32, "lengths_Å": {"Si49–F81": 3.5, "Si41–Cl82": 4.55, "F81–Cl82": 1.65, "Si49–Si41": 2.35}, "bonded_neighbours_Å": {"Si41": "Si50 2.35, Si49 2.35, Si37 2.36, Si34 2.37", "Si49": "F73 1.60, Si48 2.35, Si41 2.35, Si52 2.42", "F81": "Cl82 1.65", "Cl82": "F81 1.65"}, "hirshfeld_charges_e": {"Si41": -0.02, "Si49": 0.19, "F81": -0.06, "Cl82": 0.14}, "gap_eV": {"r²SCAN+rVV10": 1.41, "HSE06-D3(BJ)": 1.88}, "dipole_e_Å": -0.82}, {"state": "the saddle", "is": "a saddle", "energy_eV": 0.07, "lengths_Å": {"Si49–F81": 2.59, "Si41–Cl82": 3.98, "F81–Cl82": 1.86, "Si49–Si41": 2.42}, "angles_deg": {"Cl82–F81–Si49": 140, "Si41–Si49–F81": 53, "F81–Cl82–Si41": 14, "Si49–Si41–Cl82": 78}, "imaginary_wavenumber_per_cm": 282, "bonded_neighbours_Å": {"Si41": "F81 2.22, Si50 2.35, Si34 2.38, Si37 2.41, Si49 2.42", "Si49": "F73 1.60, Si48 2.35, Si52 2.41, Si41 2.42", "F81": "Cl82 1.86, Si41 2.22", "Cl82": "F81 1.86"}, "hirshfeld_charges_e": {"Si41": 0.01, "Si49": 0.2, "F81": -0.1, "Cl82": 0.04}, "gap_eV": {"r²SCAN+rVV10": 0.55, "HSE06-D3(BJ)": 1.01}, "dipole_e_Å": -1.07}, {"state": "the path's end", "is": "a minimum", "energy_eV": -4.05, "lengths_Å": {"Si49–F81": 1.59, "Si41–Cl82": 2.1, "F81–Cl82": 2.73, "Si49–Si41": 3.97}, "bonded_neighbours_Å": {"Si41": "Cl82 2.10, Si34 2.32, Si50 2.35, Si37 2.39", "Si49": "F81 1.59, F73 1.62, Si52 2.37, Si48 2.46", "F81": "Si49 1.59", "Cl82": "Si41 2.10"}, "hirshfeld_charges_e": {"Si41": 0.09, "Si49": 0.33, "F81": -0.18, "Cl82": -0.02}, "gap_eV": {"r²SCAN+rVV10": 1.58, "HSE06-D3(BJ)": 2.03}, "dipole_e_Å": -1.06}]}, "structures": {"about": "Positions in Å of the reacting groups and the atoms that hold them, with the vacuum along +z. The minima and saddles are r²SCAN+rVV10's. The slab is periodic in its plane, so two bonded atoms may be printed a cell apart.", "the path's start": "Si34 2.72 8.15 12.47; Si37 5.43 5.44 12.26; Si41 4.13 6.74 13.74; Si48 1.42 4.02 13.72; Si49 3.22 4.92 14.93; Si50 5.95 7.65 14.93; Si52 4.94 3.21 14.92; F73 2.84 5.26 16.45; F81 2.72 8.15 16.18; Cl82 2.72 8.15 17.83", "the saddle": "Si34 2.73 8.16 12.50; Si37 5.41 5.43 12.28; Si41 4.12 6.76 13.83; Si48 1.43 4.03 13.69; Si49 3.24 4.82 14.96; Si50 6.00 7.65 14.93; Si52 5.00 3.17 14.89; F73 2.86 4.89 16.51; F81 2.96 7.30 15.64; Cl82 2.62 8.33 17.16", "the path's end": "Si34 2.74 8.27 12.27; Si37 5.31 5.41 12.35; Si41 4.15 7.05 13.65; Si48 1.51 3.91 13.94; Si49 3.14 3.86 15.79; Si50 6.01 7.74 14.91; Si52 5.17 2.90 15.02; F73 2.63 2.56 16.61; F81 3.26 4.88 16.99; Cl82 2.68 6.81 15.14"}, "run_times": ["search for the step's paths with the learned potential PET-MAD and D3(BJ) (82 atoms): 5,341 s on 16 vCPUs (AMD EPYC).", "starts for a second search with the learned potential PET-MAD and D3(BJ) (82 atoms): 201 s on 8 vCPUs (Intel Xeon).", "searches for saddles and their ends with a learned potential, and not DFT (82 atoms): 80 s on one shared H100.", "search for the lowest product with the learned potential PET-MAD and D3(BJ) (82 atoms): 290 s on 16 vCPUs (AMD EPYC).", "first guesses at the step's saddles with the learned potential PET-MAD and D3(BJ) (82 atoms): 314 s on 16 vCPUs (AMD EPYC).", "relaxations with a learned potential, and not DFT (82 atoms): 59 s on one shared H100.", "checks of the proposed structures with the learned potential PET-MAD and D3(BJ) (82 atoms): 21 s on 8 vCPUs (AMD EPYC).", "single points of a molecule or a capped cluster in HSE06-D3(BJ), ωB97M-V, r²SCAN+rVV10, in a triple-zeta basis, in PySCF, 4 runs (25 to 27 atoms): 224 to 309 s each on 16 vCPUs (AMD EPYC, Intel Xeon).", "single points of a molecule or a capped cluster in HSE06-D3(BJ), ωB97M-V, r²SCAN+rVV10, in a triple-zeta basis, in PySCF (2 atoms): 13 s on 8 vCPUs (AMD EPYC)."]}